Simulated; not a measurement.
{"formula": "SrCo3(P2O7)2", "space_group": "P2_1/c", "property": "altermagnetism and spin splitting", "method": {"name": "r²SCAN+U (U = 2.3 eV on Co)", "program": "dft", "known_error": "Its classing of a given order agreed with a second analysis for all 137 antiferromagnets in our tests, and r²SCAN overstated the largest splitting by 40% in the one metal that we set against photoemission (Yang et al., arXiv:2405.12575)."}, "notes": ["A mean splitting is over a k-mesh with points where symmetry allows no splitting, which in our tests made it typically 5% too low, and can hide most of a small one.", "The search can miss an order that alternates from cell to cell, which would be no altermagnet. In our tests on 166 altermagnets that such a search had put below all other sorts of order, a missed one cut that lead by over 25% in a quarter of them, and lay below the altermagnet in two.", "The remaining notes are on the crystal's structure and ground state.", "In our tests on oxides, the gap in r²SCAN with a U missed measured ones by 0.5 eV on average, and was about as often too wide as too narrow.", "r²SCAN+U can choose the wrong magnetic order, or give one to a crystal that really has none."], "values": {"is_altermagnet": true, "largest_spin_moment_within_a_sphere_μB": 2.65, "wave_type": "d", "mean_splitting_in_the_top_1_eV_of_filled_states_eV": 0.014, "mean_splitting_in_the_bottom_1_eV_of_empty_states_eV": 0.005, "largest_splitting_in_those_filled_states_eV": 0.079, "is_clearly_below_other_sorts_of_order": true, "best_other_order_less_best_altermagnet_meV_per_magnetic_atom": 0.9}, "structure": {"cell": {"a": 7.483, "b": 7.739, "c": 9.539, "beta": 112.11}, "sites": [["Sr", "2a", 0, 0, 0], ["Co", "2b", 0.5, 0, 0], ["Co", "4e", 0.3137, 0.1257, 0.4731], ["P", "4e", 0.1037, 0.0571, 0.7022], ["P", "4e", 0.3889, 0.704, 0.1941], ["O", "4e", 0.098, 0.5164, 0.8051], ["O", "4e", 0.122, 0.1784, 0.5843], ["O", "4e", 0.1832, 0.629, 0.179], ["O", "4e", 0.2295, 0.1161, 0.8642], ["O", "4e", 0.3438, 0.6242, 0.6125], ["O", "4e", 0.4735, 0.5776, 0.1134], ["O", "4e", 0.5003, 0.711, 0.3646]], "relaxed_in": "r²SCAN+U (U = 2.3 eV on Co)", "starting_structure": "a measured one from the Crystallography Open Database"}, "ground_state": {"method": "r²SCAN+U", "program": "dft", "energy_above_hull_meV_per_atom": 0, "magnetic_order": "antiferromagnetic"}, "notes_on_the_results": {"notes": ["In the calculated order, spins are parallel out to 3.28 Å, and opposed in all of the Co1–Co2 pairs at 4.78 Å and in none at 5.02 Å. An element's sites are numbered as they come in the structure. The real crystal's pattern can be another.", "It is an altermagnet, of d-wave type. No translation or inversion takes one spin's atoms to the other's, but a twofold screw rotation does. So the two spins' bands are split, with a sign that changes across two surfaces through Γ. Of the orders that were searched, the best that isn't an altermagnet lies 0.9 meV per Co higher. That compares the best order of each sort on the structure and k-points of the search's rougher runs, and so leaves out what each gains by relaxing. Some planes of its magnetic atoms lie 4.3 Å apart, and with the spins reversed in every other period across those it would be no altermagnet. With no atom moved, that order lies 0.9 meV per Co higher. The energy that is given for the best other order counts that one too.", "The splittings leave out spin–orbit coupling, and are between each band and the same band of the other spin at its k-point. The largest splitting found in the top 1 eV of the filled states is 0.079 eV, between −0.93 and −0.85 eV from the valence top, at a point near k = (0.08, 0.2, −0.25). Bands are paired in order of energy, which understates a splitting where they cross. Here k is in the reciprocal axes of the conventional cell."]}, "run_times": {"this_property": ["r²SCAN+U single point, 2 runs (spin-polarised): 17 s (44 atoms, 24 k-points) and 44 s (88 atoms, 12 k-points) on 16 vCPUs (AMD EPYC)."]}}